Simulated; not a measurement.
{"formula": "K2EuTa2O7", "space_group": "I4/mmm", "property": "relaxed structure and formation energy", "method": {"name": "r²SCAN", "program": "dft", "known_error": "On oxides and halides in our tests, it missed measured formation enthalpies by 0.07 eV per atom and volumes by 1% on average. Its competing phases and elements may have used any of our builds. Put on one zero, their energies agreed within 0.13 meV per atom in nine of ten, but about one magnetic run in fifty ended in another state."}, "notes": ["A learned potential took the relaxation's first steps, and DFT finished it. No distortion of lower symmetry was looked for, except any that an order of spins or orbitals brings, so the crystal may be unstable against one.", "The values with spin–orbit coupling rest on a further run, with no atom moved and the spins started along c. All the others leave it out.", "The hull is built from a list of measured and predicted phases of these elements, in the same method. Most of those were relaxed by a learned potential and then loosely by DFT, which in a few left the potential's cell as it was.", "In our tests the cohesive energies of 22 transition metals missed by 0.4 eV per atom on average, and a compound carries its elements' errors in proportion.", "A label such as O1 counts that element's sites, in the structure's order.", "The formation energy is relative to bcc K, distorted bcc Eu (antiferromagnetic in r²SCAN), bcc Ta and O₂ molecules.", "Our list of phases has no other structure of this formula, so none was compared.", "r²SCAN can make the volume of a compound of divalent Eu 5% too small.", "r²SCAN can choose the wrong magnetic order in a metal."], "caution": "Some of these results are doubtful; see the notes after them.", "values": {"formation_energy_eV_per_atom": -2.996, "energy_above_hull_meV_per_atom": 0, "cohesive_energy_eV_per_atom": 6.3, "band_gap_eV": 0.0, "states_at_fermi_level_per_eV_per_atom": null, "unenhanced_sommerfeld_coefficient_mJ_per_K2_per_mol_of_atoms": null, "density_g_per_cm3": 6.8, "volume_Å3_per_atom": 14.33, "magnetic_order": "antiferromagnetic", "kind_of_order_is_decided_in_this_method": false, "net_moment_μB_per_formula_unit": 0.0, "formation_energy_with_spin_orbit_eV_per_atom": -2.995, "band_gap_with_spin_orbit_eV": 0.0, "states_at_fermi_level_with_spin_orbit_per_eV_per_atom": null, "dimensions_of_bonding": 3, "is_polar": false, "nearest_neighbours_Å": {"Ta–O": 1.85, "K–O": 2.72, "Eu–O": 2.74}, "neighbours": {"K": "9 O (1 at 2.72, 4 at 2.82 and 4 at 3.05 Å)", "Eu": "12 O (8 at 2.74 and 4 at 2.81 Å) [EuO₁₂ cuboctahedron]", "Ta": "6 O (1 at 1.85, 4 at 2.00 and 1 at 2.10 Å) [TaO₆ octahedron, uneven bonds, angles 84 to 96°]", "O1": "2 Ta at 2.10 Å (180° apart) and 4 Eu at 2.81 Å", "O2": "1 Ta at 1.85 Å and 5 K (1 at 2.72 and 4 at 2.82 Å)", "O3": "2 Ta at 2.00 Å (168° apart), 2 Eu at 2.74 Å and 2 K at 3.05 Å"}, "shortest_distances_of_other_pairs_Å": {"Eu–Ta": 3.51, "K–Ta": 3.51, "K–K": 3.75, "Eu–Eu": 3.98, "Ta–Ta": 3.98}, "lowest_mixture_of_other_formulas": [{"formula": "K4EuTa5O15", "space_group": "C2/m", "share_of_atoms": 0.521, "formation_energy_eV_per_atom": -2.996, "structure_is_by_analogy": true}, {"formula": "Eu3TaO6", "space_group": "R-3", "share_of_atoms": 0.208, "formation_energy_eV_per_atom": -3.33, "structure_is_by_analogy": true}, {"formula": "K3TaO4", "space_group": "P-1", "share_of_atoms": 0.167, "formation_energy_eV_per_atom": -2.459, "structure_is_by_analogy": true}, {"formula": "KTaO3", "space_group": "Pm-3m", "share_of_atoms": 0.104, "formation_energy_eV_per_atom": -2.928, "structure_is_from": "the Materials Project"}], "energy_above_that_mixture_meV_per_atom": -27}, "structure": {"cell": {"a": 3.977, "c": 21.747}, "sites": [["K", "4e", 0, 0, 0.1931], ["Eu", "2a", 0, 0, 0], ["Ta", "4e", 0, 0, 0.4035], ["O", "2b", 0, 0, 0.5], ["O", "4e", 0, 0, 0.3183], ["O", "8g", 0, 0.5, 0.0865]], "relaxed_in": "r²SCAN", "before_relaxation": {"source": "a calculated one, made by putting other elements into a structure from the Materials Project or the Crystallography Open Database and relaxing it with the learned potential PET-OMat", "space_group": "I4/mmm", "cell": {"a": 4.014, "c": 22.087}, "sites": [["K", "4e", 0, 0, 0.193], ["Eu", "2a", 0, 0, 0], ["Ta", "4e", 0, 0, 0.4045], ["O", "2b", 0, 0, 0.5], ["O", "4e", 0, 0, 0.3197], ["O", "8g", 0, 0.5, 0.0857]]}}, "notes_on_the_results": {"notes": ["Through its 12 O, Eu shares faces with 4 Eu and 8 Ta, and corners with 4 Eu. Through its 6 O, Ta shares faces with 4 Eu, and corners with 5 Ta (Ta–O–Ta 168 to 180°). That count leaves out K.", "The relaxed crystal is itself among the listed phases, one built by analogy with a form of K₂SrTa₂O₇.", "The magnetic order is undecided, since the lowest states are too close to rank with confidence.", "It has no gap, as the valence and conduction bands overlap, by at least 0.09 eV. r²SCAN puts europium's filled 4f states too high, which often closes a gap. In that functional the crystal's electrons nearly fill whole bands, so the real one may well be a semiconductor.", "No value is given for the states at the Fermi level or the Sommerfeld coefficient, since the states vary too steeply with energy there for an average to describe them."]}, "run_times": {"relaxation_and_ground_state": ["r²SCAN single point, 11 runs (spin-polarised): from 13 s (12 atoms, 100 k-points, light settings) to 39 s (24 atoms, 50 k-points, light settings) on 4 vCPUs (Intel Xeon), summing to 4.0 min.", "r²SCAN single point, 5 runs (24 atoms, spin-polarised): from 11 s (64 k-points, light settings) to 81 s (400 k-points) on 16 vCPUs (Intel Xeon), summing to 2.7 min.", "r²SCAN relaxation (12 atoms, 256 k-points, spin-polarised, 5 steps): 84 s on 16 vCPUs (Intel Xeon).", "r²SCAN single point (12 atoms, 200 k-points, spin-polarised, light settings): 50 s on 4 vCPUs (Intel Xeon).", "r²SCAN single point, 2 runs (12 atoms, spin-polarised): 37 s (675 k-points) and 37 s (800 k-points) on 16 vCPUs (Intel Xeon).", "r²SCAN relaxation, 2 runs (12 atoms, spin-polarised): 31 s (240 k-points, 7 steps) and 34 s (560 k-points, 4 steps) on 16 vCPUs (Intel Xeon).", "r²SCAN single point with band energies (24 atoms, 400 k-points, bands at 116 k-points, spin-polarised): 99 s on 16 vCPUs (Intel Xeon).", "r²SCAN single point with density of states (24 atoms, 75 k-points, 600-point k-mesh for the density of states, spin-polarised): 52 s on 16 vCPUs (Intel Xeon).", "r²SCAN+SOC single point with density of states (24 atoms, 75 k-points, 600-point k-mesh for the density of states): 15 min on 16 vCPUs (Intel Xeon).", "Together these used 6.8 vCPU-hours."]}}